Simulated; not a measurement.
{"formula": "AuZn4Ga", "space_group": "Imma", "property": "orbital make-up of the electronic states", "method": {"name": "r²SCAN, with Löwdin's projections of the states", "program": "our DFT code", "known_error": "In our tests on 61 crystals, our DFT code and VASP agreed within 0.05 eV on a centre and 1 point on a share nine times in ten, but another choice of orbitals often changes a share by 10 to 60% of itself, and typically moves a centre by 0.1 eV, or by 0.3 for an early metal's d and 0.7 for a metal's p."}, "notes": ["Our DFT code projects the states on free atoms' orbitals, made orthogonal by Löwdin's method, and our own script averages over energy, so counts and shares are approximate.", "A shell's centre is the mean energy of the middle 80% of its filled states, over all its element's atoms, and its marks are the means around their 10% and 90% points. Its count includes its share of the bonds, so a formally empty shell has one too.", "In our tests against measurement (in arXiv:1505.05245 and arXiv:2007.11150), r²SCAN put the d states of Zn and Cd 1.6 to 3.2 eV too high.", "Energies are from the Fermi level, and states are counted down to −12 eV, or −17 for Zn 3d, Ga 4s and Ga 4p. A shell may have gaps between its marks, so its centre is a mean and needn't be a level. Weight in a distant band can pull a mark far out, and the centre too.", "Densities of states are of both spins, and are converged to about 5%, except beside narrow peaks and in dips. Those at the Fermi level are averaged over about 0.1 eV, so beside a steep edge they take in its tail.", "These states are calculated without spin–orbit coupling, which would split Au 5d."], "caution": "Some of these results are doubtful; see the notes after them.", "values": {"filled_shells": {"Au 5d": {"electrons_per_atom": 9.8, "centre_eV": -5.25, "lower_mark_eV": -7.2, "upper_mark_eV": -4.0}, "Zn 3d": {"electrons_per_atom": 10.0, "centre_eV": -7.86, "lower_mark_eV": -8.4, "upper_mark_eV": -7.2}, "Ga 4s": {"electrons_per_atom": 1.6, "centre_eV": -6.49, "lower_mark_eV": -10.2, "upper_mark_eV": -2.0}, "Ga 4p": {"electrons_per_atom": 3.2, "centre_eV": -3.94, "lower_mark_eV": -8.6, "upper_mark_eV": -0.7}}, "states_at_the_fermi_level_per_eV_per_atom": 0.25, "mean_states_per_eV_per_atom_in_ranges_from_the_fermi_level": {"−1.5 to 0 eV": 0.27, "−0.3 to 0 eV": 0.24, "0 to 0.3 eV": 0.22, "0 to 1.5 eV": 0.23}, "shares_at_the_fermi_level_percent": {"Ga 4p": 31, "Ga 4s": 4, "Au 5d": 3, "Zn 3d": 2, "the rest": 59}, "states_at_the_fermi_level_per_eV_per_atom_of_its_element": {"Au 5d": 0.046, "Zn 3d": 0.008, "Ga 4s": 0.062, "Ga 4p": 0.46}}, "structure": {"cell": {"a": 4.829, "b": 15.647, "c": 4.907}, "sites": [["Au", "4e", 0, 0.25, 0.474], ["Zn", "8h", 0, 0.0821, 0.4861], ["Zn", "8h", 0, 0.1659, 0.9724], ["Ga", "4a", 0, 0, 0]], "relaxed_in": "r²SCAN", "starting_structure": "a calculated one from the Alexandria database"}, "ground_state": {"method": "r²SCAN", "program": "our DFT code", "energy_above_hull_meV_per_atom": 54, "magnetic_order": "none"}, "notes_on_the_results": {"notes": ["Within 1.5 eV of the Fermi level the density of states, per eV and atom and averaged over about 0.1 eV, is highest (0.35) at the upper end of that range. Within 1.5 eV of the Fermi level it is lowest (0.18) at +0.95 eV.", "The rest of the states lies in shells that aren't named, such as most elements' outer s, or in no orbital, as between the atoms. At the Fermi level it is so large that the named shells are a poor description. Most metals' empty p shells aren't projected on, so their neighbours' counts and shares take in part of that weight."]}, "run_times": {"this_property": ["Our DFT code, r²SCAN single point with density of states (12 atoms, 8×8×8 k-mesh, 14×14×14 k-mesh for the density of states): 49 s on 16 vCPUs (AMD EPYC)."]}}